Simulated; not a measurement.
{"reaction": "Al(allyl)3 → Al(allyl)2 + allyl", "what": "Loss of allyl from tris(allyl)aluminium as a radical, in the gas", "ligands": {"allyl": "allyl"}, "about": "Each species is calculated as one uncharged molecule in vacuum, in its lowest form found, whatever its form in a real solid, liquid or vapour. Molecules are chosen to fill series, and some have never been made.", "series": ["Loss of allyl from M(allyl)3 as a radical, in the gas", "Loss of X from AlX3 as a radical, in the gas", "Loss of allyl from Al(allyl)Z2 as a radical, in the gas"], "method": {"program": "The DFT code, in Gaussian basis sets, with all electrons and scalar relativity (X2C).", "structures": "Shapes, conformers and spins were searched with the learned potential OrbMol-v2. The lowest few of each spin were then relaxed in PBE0-D3(BJ), which also gave the harmonic vibrations. That used x2c-TZVPPall on C and H, and the energies' basis on other atoms.", "energies": "Single points on those structures, each with a search for lower electronic states, in x2c-TZVPPall (quadruple zeta from K on) with added diffuse functions, and with no counterpoise correction. Open shells are unrestricted, and so is a singlet where that lowers it. Each species has the spin that is lowest in ωB97M-V, which is the main method. ωB97M(2) is a double hybrid.", "CCSD(T)": "On restricted Hartree–Fock orbitals, in x2c-TZVPPall, plus MP2's change on going to x2c-QZVPPall with added diffuse functions. Hf to Hg instead have cc-pwCVTZ-PP and cc-pwCVQZ-PP, with core potentials. The valence is correlated, with any shells just under it, and the rest is frozen. It isn't extrapolated to a complete basis. Where CCSD(T)'s reference wasn't Hartree–Fock's lowest determinant, both runs of MP2 kept that reference, by maximum overlap. ", "thermal_terms": "An ideal gas at 1 bar, of rigid rotors with PBE0-D3(BJ)'s unscaled harmonic vibrations. The entropy of modes under about 100 cm⁻¹ is damped by Grimme's formula. Only one conformer counts, so entropies and free energies of floppy molecules are rough. All the methods share these terms, and the spin–orbit shift.", "charges_and_bond_orders": "Intrinsic charges and spin populations come from the DFT code's own form of intrinsic atomic orbitals, and bond orders are Wiberg–Mayer indices in similar orbitals.", "spin_orbit_coupling": "Only degenerate radicals' first-order lowering is counted, from their PBE0 orbitals, or for a free atom from the DFT code's built-in PBE atom."}, "check_against_measurements": "This reaction counts as unchecked, as the check had too few cases like it. On 36 measured main-group bond enthalpies (nearly all to H, halogens or alkyls, and none of them to Ga or In), ωB97M-V is off by a mean of 10 kJ/mol (3.1%), and passes the marks that were set beforehand.", "check_of_the_search": "Of 139 random reactions that were searched again, with 2.5 times the effort and other random starts, 0 of 263 species and 2 of 32 saddles came out over 4 kJ/mol lower. The largest fall in a barrier was 41 kJ/mol (13%). The reaction enthalpies moved by a mean of 0.1 kJ/mol (0.04%). That leaves out 1 whose repeat hadn't ended.", "doubts": ["Some of these results are doubtful; see the notes after them."], "products_less_reactants": {"enthalpy_at_298_K_kJ_per_mol": {"ωB97M-V": 276.1, "PBE0-D3(BJ)": 248.0, "r²SCAN-D4": 228.7, "ωB97M(2)": 274.2, "CCSD(T)": 265.8}, "agreement": "The 5 values agree on its sign. They span 47 kJ/mol, or 17% of ωB97M-V's.", "its_parts_kJ_per_mol": {"ωB97M-V electronic energy": 287.5, "spin–orbit shift": 0.0, "PBE0-D3(BJ) zero-point energy": -12.3, "heating to 298 K": 0.9}, "PBE0-D3(BJ)_entropy_at_298_K_J_per_mol_K": 178, "ωB97M-V_Gibbs_energy_at_1_bar_kJ_per_mol": {"298 K": 223, "500 K": 185, "700 K": 147}, "D3(BJ)_dispersion's_part_of_PBE0's_value_kJ_per_mol": 14.6}, "the_broken_bond_in_PBE0-D3(BJ)": {"ligand": "allyl", "binds": "by 1 of its 3 possible donor atoms", "distances_Å": {"Al–C": [1.989, 2.922, 3.829]}, "sum_of_those_bonds'_orders": 0.8, "relaxed_force_constant_N_per_m": 193, "ligand's_intrinsic_charge_e": -0.37, "ligand's_Bader_charge_e": -0.73, "electronic_energy_to_part_the_unrelaxed_fragments_kJ_per_mol": 324, "their_relaxation_afterwards_kJ_per_mol": {"the rest": -4, "the ligand": -61}}, "ceilings_on_the_rate": {"method": "A rough ceiling, as no path was searched: the equilibrium constant, times the rate at which the two products would rejoin if every collision of hard spheres 5 Å across did so, and at most kT/h. A barrier to rejoining, a change of spin or the need to line up makes the real rate lower, perhaps by powers of ten. It's the forward rate alone, in the high-pressure limit, so a small molecule at a reactor's pressure can be far slower, and a surface far faster. The rates aren't checked against measurements, and an error of 10 kJ/mol changes one 8-fold at 300 °C. The methods share their entropies, whose error can be tenfold too, and isn't in the spread.", "200 °C": {"log10_of_the_rate_per_s": {"ωB97M-V": -11.1, "PBE0-D3(BJ)": -8.0, "r²SCAN-D4": -5.9, "ωB97M(2)": -10.9, "CCSD(T)": -10.0}, "spread_across_methods_in_powers_of_ten": 5.2, "in_ωB97M-V": {"set_by": "the products' parting", "ΔH_kJ_per_mol": 275, "log10_of_the_prefactor_of_exp(−ΔH/RT)_per_s": 19.2}}, "300 °C": {"log10_of_the_rate_per_s": {"ωB97M-V": -5.8, "PBE0-D3(BJ)": -3.2, "r²SCAN-D4": -1.5, "ωB97M(2)": -5.6, "CCSD(T)": -4.9}, "spread_across_methods_in_powers_of_ten": 4.3, "in_ωB97M-V": {"set_by": "the products' parting", "ΔH_kJ_per_mol": 274, "log10_of_the_prefactor_of_exp(−ΔH/RT)_per_s": 19.2}}, "400 °C": {"log10_of_the_rate_per_s": {"ωB97M-V": -2.0, "PBE0-D3(BJ)": 0.1, "r²SCAN-D4": 1.6, "ωB97M(2)": -1.9, "CCSD(T)": -1.2}, "spread_across_methods_in_powers_of_ten": 3.7, "in_ωB97M-V": {"set_by": "the products' parting", "ΔH_kJ_per_mol": 273, "log10_of_the_prefactor_of_exp(−ΔH/RT)_per_s": 19.2}}}, "species": [{"species": "Al(allyl)3", "name": "tris(allyl)aluminium", "formula": "C9H15Al", "spin": "singlet", "starts_relaxed": {"by the learned potential": 56, "by DFT, until clearly higher": 7}, "in_PBE0-D3(BJ)": {"bonds_to_the_centre": [{"ligand": "allyl", "count": 1, "binds": "by 3 of its 3 possible donor atoms", "distances_Å": {"Al–C": [2.071, 2.156, 2.263]}, "sum_of_those_bonds'_orders": 1.11, "ligand's_intrinsic_charge_e": -0.31}, {"ligand": "allyl", "count": 1, "binds": "by 1 of its 3 possible donor atoms", "distances_Å": {"Al–C": [1.989, 2.922, 3.829]}, "sum_of_those_bonds'_orders": 0.8, "relaxed_force_constant_N_per_m": 193, "ligand's_intrinsic_charge_e": -0.37}, {"ligand": "allyl", "count": 1, "binds": "by 1 of its 3 possible donor atoms", "distances_Å": {"Al–C": [1.982, 2.881, 3.772]}, "sum_of_those_bonds'_orders": 0.82, "relaxed_force_constant_N_per_m": 202, "ligand's_intrinsic_charge_e": -0.39}], "angles_degrees": {"allyl–Al–allyl": [118, 119, 121]}, "centre's_charge_e": {"intrinsic": 1.07, "Bader": 2.28}, "dipole_moment_D": 0.37, "highest_filled_level_eV": -6.28, "orbital_gap_eV": 5.38, "zero_point_energy_kJ_per_mol": 551.4, "entropy_at_298_K_J_per_mol_K": 474, "strongest_harmonic_infrared_bands_[cm⁻¹,km/mol]": [[902, 133], [911, 74], [1090, 112], [1578, 67], [1697, 104]], "atoms_Å": "Al 0.000 0.000 0.000; C -0.667 -0.528 2.097; C -1.329 0.574 1.598; C -1.954 0.610 0.312; H -0.942 -1.531 1.774; H -0.075 -0.441 2.997; H -1.088 1.534 2.049; H -2.381 1.551 -0.006; H -2.509 -0.274 0.005; C -1.265 -3.613 0.081; C -1.067 -2.609 -0.770; C 0.148 -1.778 -0.879; H -0.485 -3.943 0.760; H -2.206 -4.147 0.115; H -1.888 -2.337 -1.431; H 1.016 -2.277 -0.438; H 0.388 -1.567 -1.927; C 1.460 1.333 -0.140; C 1.056 2.652 0.391; C 1.343 3.144 1.595; H 2.327 0.936 0.398; H 1.736 1.402 -1.197; H 0.425 3.252 -0.263; H 0.973 4.110 1.913; H 1.968 2.598 2.295"}}, {"species": "Al(allyl)2", "name": "bis(allyl)aluminium", "formula": "C6H10Al", "spin": "doublet", "⟨S²⟩_in_ωB97M-V": 0.757, "starts_relaxed": {"by the learned potential": 44, "by DFT, until clearly higher": 5}, "in_PBE0-D3(BJ)": {"bonds_to_the_centre": [{"ligand": "allyl", "count": 1, "binds": "by 1 of its 3 possible donor atoms", "distances_Å": {"Al–C": [2.008, 2.854, 3.721]}, "sum_of_those_bonds'_orders": 0.89, "relaxed_force_constant_N_per_m": 171, "ligand's_intrinsic_charge_e": -0.36}, {"ligand": "allyl", "count": 1, "binds": "by 3 of its 3 possible donor atoms", "distances_Å": {"Al–C": [2.137, 2.139, 2.141]}, "sum_of_those_bonds'_orders": 1.35, "ligand's_intrinsic_charge_e": -0.35}], "angles_degrees": {"allyl–Al–allyl": [121]}, "centre's_charge_e": {"intrinsic": 0.71, "Bader": 1.62}, "centre's_intrinsic_spin_population": 0.75, "dipole_moment_D": 0.57, "highest_filled_level_eV": -5.01, "orbital_gap_eV": 2.77, "zero_point_energy_kJ_per_mol": 365.3, "entropy_at_298_K_J_per_mol_K": 394, "strongest_harmonic_infrared_bands_[cm⁻¹,km/mol]": [[552, 41], [799, 46], [874, 75], [899, 40], [1522, 50]], "atoms_Å": "Al 0.000 0.000 0.000; C 1.227 -1.500 -0.523; C 2.054 -1.073 -1.665; C 3.301 -0.604 -1.608; H 1.830 -1.737 0.357; H 0.609 -2.368 -0.762; H 1.572 -1.115 -2.641; H 3.839 -0.538 -0.667; H 3.825 -0.283 -2.500; C 0.834 1.930 0.390; C 0.566 1.812 -0.990; C -0.696 1.389 -1.467; H 0.069 2.344 1.042; H 1.854 2.098 0.711; H 1.421 1.667 -1.646; H -1.593 1.764 -0.979; H -0.808 1.166 -2.519"}}, {"species": "allyl", "name": "allyl radical", "formula": "C3H5", "smiles": "[CH2]C=C", "spin": "doublet", "⟨S²⟩_in_ωB97M-V": 0.783}], "notes_on_the_results": {"doubts": ["The DFT code warned of allyl in CCSD(T) (reference not lowest), so that method's value is less sure."]}, "run_times": ["search over shapes, conformers and spins, with the learned potential OrbMol-v2, 3 runs (8 to 25 atoms): 24 to 314 s each on 4 vCPUs (AMD EPYC).", "PBE0-D3(BJ) relaxations and vibrations, in the DFT code, 2 runs (17 to 25 atoms): 356 to 358 s each on 8 vCPUs (AMD EPYC).", "single points in four functionals, with PBE0's charges and bond orders, in the DFT code, 2 runs (17 to 25 atoms): 84 to 151 s each on 8 vCPUs (AMD EPYC).", "PBE0-D3(BJ) relaxations and vibrations, in the DFT code (8 atoms): 36 s on 4 vCPUs (AMD EPYC).", "single points in four functionals, with PBE0's charges and bond orders, in the DFT code (8 atoms): 14 s on 4 vCPUs (AMD EPYC).", "CCSD(T) in a triple-zeta basis, and MP2 in a quadruple-zeta one, in the DFT code (25 atoms): 564 s on 32 vCPUs (AMD EPYC).", "CCSD(T) in a triple-zeta basis, and MP2 in a quadruple-zeta one, in the DFT code (17 atoms): 749 s on 16 vCPUs (AMD EPYC).", "CCSD(T) in a triple-zeta basis, and MP2 in a quadruple-zeta one, in the DFT code, 2 runs (8 atoms): 27 to 34 s each on 8 vCPUs (AMD EPYC).", "PBE0-D3(BJ) single points of the two unrelaxed fragments, in the DFT code (17 atoms): 7 s on 8 vCPUs (AMD EPYC)."]}